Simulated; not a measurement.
{"property": "binding of a point defect to a dislocation", "host": "BAs", "host_structure": "zinc-blende", "dislocation": "90° Shockley partial", "burgers_vector": "1/6⟨112⟩, 1.95 Å long", "line": "⟨110⟩", "glide_plane": "{111}", "core": "As core", "form": "glide set, with the double-period reconstruction", "defect": "Si in place of As", "series": ["Substitutes for As, and its vacancy, at the 90° Shockley partial (As core; double period) in BAs, by defect", "Si in place of As at the dislocations of BAs, by dislocation"], "definition": "The defect's energy in the perfect crystal less that at its best place found at the core, each over the same cell without it, so that a positive value means attraction. The defect is defined by the atoms added and removed, and may take any shape. The main value has the Fermi level 15% of the way up each method's own gap, which is about as near to the middle as the clean cores stay neutral in both r²SCAN and HSE06, and on each side the charge that HSE06 makes stable there, among those found. The cores' own bands keep their filling.", "cell": "A periodic cell of 576 atoms, 13.5 Å long along the line, has two straight dislocations of opposite sign, joined by a ribbon of intrinsic stacking fault. Each lies 17 Å from the nearest other, and the cell was strained to cancel its mean stress, except along the line. The two cores are chemically unlike, and can carry opposite charges, which shifts each one's electrostatic potential. One dislocation takes the defect.", "method": "Plane-wave PAW DFT in our DFT code, at 0 K, with no vibrations or spin–orbit coupling. Every run has a cutoff of 330 eV (the middle of its fade, and below the program's default for many elements), with our DFT code's larger frozen core for As, and Gaussian smearing of 0.01 eV. r²SCAN relaxed the structures, at its own lattice. The values in HSE06 and a dielectric-dependent r²SCAN hybrid (10.7% exact exchange, which is 1/ε∞ in r²SCAN) are single points on those. Each supercell's energy follows our DFT code's search for lower electronic states, magnetic ones included. The reference is a perfect supercell of 576 atoms with the same length along the line. Forces are under 0.02 eV/Å, at the k-point (¼, ¼, ¼). Charged cells have Kumagai and Oba's correction, with r²SCAN's static permittivity (a mean of 9.4), and the two cells are aligned by the potential at the atoms farthest from the cores. A charge counts only where our own test finds its carriers bound to the defect, and not spread through the cell or along a core. A carrier that only a hybrid's own relaxation would trap is missed.", "search": "At the core the learned potential PET-MAD made 64 relaxations, from unlike sites and from random leaps. At each charge of the main search another learned potential relaxed 44 starts. DFT relaxed 23 structures: the lowest of those and some sites picked for their strain or bonding, and at other charges its own lowest and some with a bond opened. The perfect crystal was searched likewise, with 3 in DFT.", "known_errors": "This kind of calculation missed its small check against measurements. In Si, r²SCAN binds neutral O 44% and neutral B 90% more strongly than measured, and neutral Au 53% more weakly, though measurements average over sites. A weaker check of sites, mostly against images of nitride alloys, passed with 9 of 10: in eight cases in GaN, AlN and diamond (four from one experiment) r²SCAN puts the solute on the observed side of the core, as its size alone would, and in GaN it picks the dislocation that gathers more Al, but not the one that gathers more Mg. Binding energies in other hosts, and the charge levels, are unchecked. In 15 repeats, a cell with 1.8 times the atoms changed r²SCAN's binding by 0.025 eV (3%) on average, and by up to 0.08 eV (20%) for a charged dopant in GaAs. In 5, a longer line changed it by 0.016 eV (1%) on average. In 29 random cases, two searches from different seeds, one twice as wide and neither with exchanges of atoms, gave main values within 0.05 eV in 25. For a vacancy and an interstitial in SiC they differed by 0.6 and 0.7 eV (19 and 66%). In 6 cases the energy at some charge differed by over 0.1 eV, so the other charges and the levels are less sure. On 67 bindings in 14 semiconductors, r²SCAN in VASP differed by 0.024 eV (2%) on average, and at most by 0.18 eV (43%), for Cu in InP. That leaves out five in which VASP ended in another spin state, and those in which it gave no value. In 58 tests of r²SCAN, PBEsol and RPBE on small cells, these settings gave forces within 0.5% of those at 600 eV with the default cores.", "doubts": ["A charged defect's binding here includes the electrostatic potential of a charged line, which depends on the distance to the other core, and in a real crystal on its screening.", "Some of these results are doubtful; see the notes after them."], "charge": {"at_the_core": -1, "in_the_perfect_crystal": -1}, "binding_energy_eV": {"r²SCAN": 1.04, "HSE06": 1.12, "dielectric-dependent r²SCAN hybrid": 1.1}, "agreement": "All find attraction. They span 0.08 eV, or 7% of their mean size.", "by_charge": {"+1": {"r²SCAN at the core": "leaves holes in a band", "r²SCAN in the perfect crystal": "leaves holes in a band"}, "0": {"r²SCAN at the core": "leaves holes in a band", "r²SCAN in the perfect crystal": "leaves holes in a band"}, "−1": {"r²SCAN at the core": "3 B + 1 As at 1.99–2.49 Å, 0.0 μB", "r²SCAN in the perfect crystal": "4 B at 2.03 Å, 0.0 μB", "binding_eV": {"r²SCAN": 1.04, "HSE06": 1.12}}, "−2": {"r²SCAN at the core": "3 B + 1 As at 1.99–2.51 Å, 1.0 μB, but not stable while the clean core is neutral, so the core itself may hold these carriers", "r²SCAN in the perfect crystal": "not calculated"}, "−3": {"r²SCAN at the core": "3 B + 1 As at 1.98–2.59 Å, 0.0 μB, but not stable while the clean core is neutral, so the core itself may hold these carriers", "r²SCAN in the perfect crystal": "not calculated"}}, "charge_levels": {"about": "Transitions between the charges that count, in eV above the perfect crystal's valence edge, so with no shallow, hydrogen-like ones. HSE06 has only the charges that r²SCAN makes stable, or nearly so, in or near its gap, at the core or in the crystal. The core's are given only within the window in which the clean core stays neutral, as judged by the clean array's bands and by opening a bond to trap two carriers. Here it's narrowed by a deeper trap, which separate runs found by relaxing a guest's charged form without the guest.", "r²SCAN": {"crystal's_gap": 1.4, "in_the_perfect_crystal": "none found", "window": [0.11, 0.23], "at_the_core": "none found", "binding_eV_with_the_Fermi_level_at_the_window's_ends": [1.04, 1.04]}, "HSE06": {"crystal's_gap": 1.84, "in_the_perfect_crystal": "none found", "window": [0.13, 0.6], "at_the_core": "none found", "binding_eV_with_the_Fermi_level_at_the_window's_ends": [1.12, 1.12]}}, "by_place": {"about": "r²SCAN's binding at each unlike place that it relaxed, with the charge −1 there and in the perfect crystal.", "columns": ["x from the core's middle (Å)", "y", "the clean site's volume (% over the crystal's)", "nearest atoms", "binding (eV)"], "rows": [[-0.1, -0.9, 10.3, "3 B + 1 As at 1.99–2.49 Å", 1.04], [-0.1, -0.9, 9.6, "3 B + 1 As at 1.99–2.49 Å", 1.03], [-2.4, -0.9, 12.9, "3 B + 1 As at 1.99–2.48 Å", 0.83], [2.9, -0.9, 12.3, "3 B + 1 As at 1.99–2.47 Å", 0.82], [-1.7, -3.6, -6.0, "4 B at 1.98–2.02 Å", 0.37], [-7.7, 7.6, 0.3, "4 B at 2.03–2.04 Å", 0.01, "between the dislocations"]]}, "structures_in_r²SCAN": {"about": "Of the main states. Atoms are given in Å from the guest, with z along the line, and at the core y normal to {111}. The crystal's nearest neighbours are 2.07 Å apart. A Löwdin charge depends on its basis, and suits only a comparison of the two places.", "clean_core": {"period_ang": 6.77, "in_6.77_ang_of_line": {"rings_of_3_4_5_or_7_atoms": {"5": 4, "7": 8}, "atoms_without_their_four_usual_neighbours": {"As bonded to 1 As and 3 B": 4}}, "shortest_and_longest_bonds_ang": {"B–As": [2.02, 2.24], "As–As": [2.54, 2.55]}, "least_and_greatest_bond_angle_deg": [94, 134]}, "at_the_core": {"ang_from_the_core's_middle": 0.9, "side": "the extra half-plane's (compressed)", "clean_site's_Voronoi_volume_percent_over_the_crystal's": 10.3, "clean_site's_neighbours": {"As": 1, "B": 3}, "electron's_potential_energy_at_the_clean_site_over_the_far_atoms'_eV": -0.87, "nearest_atoms": "3 B + 1 As at 1.99–2.49 Å", "ang_off_its_site": 0.01, "host_atoms_that_moved_over_0.3_bonds": 0, "Lowdin_charge_e": 0.54, "moment_added_to_the_cell_muB": 0.0, "charge_correction_eV": 0.08, "atoms": ["Si 0.00 0.00 0.00", "B 0.99 0.88 1.49", "B 0.31 -1.96 -0.31", "B -0.31 0.87 -1.83", "As -2.22 0.04 1.11", "As -2.27 0.19 -2.12", "As -1.58 -2.69 -0.41", "As 2.94 0.18 1.24", "As 1.27 -2.68 1.33", "As 0.46 2.92 1.34", "B -3.22 0.89 -0.46", "As 0.69 0.01 3.34", "B -2.50 -1.97 1.25", "As 0.68 0.01 -3.39", "As 0.21 2.90 -2.04", "As 1.27 -2.70 -2.00", "B 0.39 -1.99 3.06", "B -0.71 3.60 -0.34"]}, "in_the_perfect_crystal": {"nearest_atoms": "4 B at 2.03 Å", "ang_off_its_site": 0.0, "host_atoms_that_moved_over_0.3_bonds": 0, "Lowdin_charge_e": 0.56, "moment_added_to_the_cell_muB": 0.0, "charge_correction_eV": 0.09, "atoms": ["Si 0.00 0.00 0.00", "B -0.96 0.68 -1.66", "B -0.96 0.68 1.66", "B 1.92 0.68 0.00", "B 0.00 -2.03 0.00", "As -1.94 -2.76 0.00", "As -2.91 0.01 1.69", "As 0.97 -2.76 1.68", "As 1.95 2.75 0.00", "As 2.92 0.01 1.68", "As -2.91 0.01 -1.69", "As -0.01 0.01 3.37", "As 2.92 0.01 -1.68", "As -0.98 2.75 1.69", "As 0.97 -2.76 -1.68", "As -0.98 2.75 -1.69", "As -0.01 0.01 -3.37"]}}, "notes_on_the_results": {"doubts": ["With the guest replaced by As again, the dislocation relaxed up to 0.07 eV below the clean cell in r²SCAN. In every method such a fall is taken off the binding of each state whose core has changed in that way, which the main one's hasn't. A state that is only about halfway there is unsure by the whole fall, and a level includes any difference between its two charges' falls."]}, "run_times": ["r²SCAN relaxation of the host alone in the dipole's cell, with a search for lower electronic states, in our DFT code (576 atoms): 20 s on one H100.", "a search of a defect's sites and shapes, with the learned potential PET-MAD, 2 runs (576 atoms): 231 to 306 s each on 16 vCPUs (AMD EPYC, AMD EPYC 9755).", "r²SCAN relaxation of the defect in the dipole's cell, with a search for lower electronic states, in our DFT code, 23 runs (576 atoms): 20 to 58 s each on one H100.", "relaxations with a learned potential, and not DFT, 8 runs (576 atoms): 4 to 11 s each on one shared H100.", "r²SCAN relaxation of the host after the guest has left, in the dipole's cell, with a search for lower electronic states, in our DFT code, 5 runs (576 atoms): 20 to 22 s each on one H100.", "HSE06 single point of the defect in the dipole's cell, with a search for lower electronic states, in our DFT code, 3 runs (576 atoms): 35 to 39 s each on one H100.", "HSE06 single point of the host alone in the dipole's cell, with a search for lower electronic states, in our DFT code (576 atoms): 34 s on one H100.", "HSE06 single point of the host after the guest has left, in the dipole's cell, with a search for lower electronic states, in our DFT code (576 atoms): 34 s on one H100.", "r²SCAN relaxation of carriers that the clean core traps, in the dipole's cell, with a search for lower electronic states, in our DFT code, 2 runs (576 atoms): 22 s each on one H100.", "HSE06 single point of carriers that the clean core traps, in the dipole's cell, with a search for lower electronic states, in our DFT code (576 atoms): 34 s on one H100.", "dielectric-dependent r²SCAN hybrid single point of the defect in the dipole's cell, with a search for lower electronic states, in our DFT code (576 atoms): 44 s on one H100.", "dielectric-dependent r²SCAN hybrid single point of the host alone in the dipole's cell, with a search for lower electronic states, in our DFT code (576 atoms): 42 s on one H100.", "r²SCAN relaxation of the host alone in the perfect supercell, with a search for lower electronic states, in our DFT code (576 atoms): 20 s on one H100.", "r²SCAN relaxation of the defect in the perfect supercell, with a search for lower electronic states, in our DFT code, 3 runs (576 atoms): 23 to 43 s each on one H100.", "HSE06 single point of the defect in the perfect supercell, with a search for lower electronic states, in our DFT code (576 atoms): 37 s on one H100.", "HSE06 single point of the host alone in the perfect supercell, with a search for lower electronic states, in our DFT code (576 atoms): 38 s on one H100.", "dielectric-dependent r²SCAN hybrid single point of the defect in the perfect supercell, with a search for lower electronic states, in our DFT code (576 atoms): 45 s on one H100.", "dielectric-dependent r²SCAN hybrid single point of the host alone in the perfect supercell, with a search for lower electronic states, in our DFT code (576 atoms): 47 s on one H100."]}